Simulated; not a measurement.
{"material": "amorphous Mg₀.₈Ga₀.₂O₁.₁ on monolayer WSe₂", "family": "amorphous insulators on monolayer channels", "design": {"channel": "WSe2", "host": "Mg", "guest": "Ga", "share": 0.2, "nitrogen": 0}, "what": "one cell of amorphous Mg₀.₈Ga₀.₂O₁.₁", "formula": "Ga12Mg48O66", "method": "Quenched from the melt with the learned potential PET-MAD, which also gave the vibrations, and relaxed with its cell in r²SCAN (our DFT code). The gap with vibrations is from one snapshot, so its difference from the gap at rest is noisy. A gap is at Γ. It passes over one filled level for every 20 anions, and up to as many empty ones that are spread over fewer than ten atoms. The optical permittivity is from r²SCAN in VASP.", "check_against_measurements": {"summary": "This method failed its check, against 20 barriers for holes by photoemission on MoS₂ and WS₂ of one or more layers. A change of insulator was 1.31 eV off (root mean square), where 0.5 was allowed and predicting no change gives 1.28. The values were 1.0 eV off, and the worst, one each of TiO₂ and ZnO, 2.5 eV. Three changes of channel on silica were 0.95 eV off, against 0.57. Six conduction edges by internal photoemission were from 0.4 eV too low to 1.4 eV too high. These figures are from before hydrogen was tethered to the anions in the melt. The channel's gap, which the barrier for electrons subtracts, is unchecked, as are the density, the permittivity and the bonds.", "properties": {}}, "caveats": ["By our own rule, a cell is partly crystallised if its cations' strongest Bragg peak is over half a perfect crystal's. Glassy ones have 0.15 to 0.4 of it, and some lie between.", "The hybrid's gaps of these glasses can miss those of real films by about 2 eV either way. Silica's is 9.9 eV against a measured 8.9 (Afanas'ev and Stesmans, 2000)."], "quench_ps": 14.1, "partly_crystallised": false, "density_g_cm3": 3.334, "optical_permittivity_zz": 2.991, "gap_ev": {"r2scan": 3.023, "hse06": 4.042, "dielectric_dependent_pbe0": 5.571, "dielectric_dependent_pbe0_with_vibrations": 5.361}, "cations": {"Ga": {"anions_around": 4.083, "median_bond_angstrom": 1.865}, "Mg": {"anions_around": 4.333, "median_bond_angstrom": 2.009}}, "largest_force_left_ev_angstrom": 0.064, "structure_from_learned_potential": {"lattice_angstrom": [[11.524, 0.0, 0.0], [0.0, 11.524, 0.0], [0.0, 0.0, 11.524]], "sites_fractional": [["Ga", 0.1944, 0.7781, 0.6558], ["Mg", 0.8784, 0.277, 0.3572], ["O", 0.3953, 0.5647, 0.8023], ["O", 0.8393, 0.6126, 0.6333], ["Mg", 0.716, 0.4828, 0.3179], ["Ga", 0.2387, 0.4999, 0.5704], ["O", 0.6481, 0.0771, 0.4677], ["Mg", 0.5577, 0.5219, 0.7679], ["Mg", 0.2624, 0.025, 0.5476], ["O", 0.6626, 0.641, 0.8338], ["O", 0.4993, 0.6084, 0.0262], ["O", 0.0665, 0.7298, 0.7338], ["Mg", 0.857, 0.8905, 0.9228], ["O", 0.9219, 0.6891, 0.2114], ["Ga", 0.9691, 0.5653, 0.3072], ["O", 0.2723, 0.6935, 0.9736], ["Ga", 0.4308, 0.5408, 0.3176], ["O", 0.1152, 0.0669, 0.1743], ["Mg", 0.4143, 0.8578, 0.354], ["Mg", 0.1397, 0.6338, 0.857], ["O", 0.8652, 0.452, 0.853], ["O", 0.7263, 0.6494, 0.3736], ["Mg", 0.6933, 0.6273, 0.5415], ["O", 0.0929, 0.8391, 0.0718], ["O", 0.8607, 0.7284, 0.9803], ["O", 0.2683, 0.4371, 0.9921], ["O", 0.2268, 0.3038, 0.2496], ["Mg", 0.1037, 0.4512, 0.0582], ["Mg", 0.1149, 0.9947, 0.0178], ["Mg", 0.6561, 0.7822, 0.7386], ["Mg", 0.0866, 0.2396, 0.1884], ["Mg", 0.9209, 0.7614, 0.6376], ["O", 0.1719, 0.0671, 0.8784], ["O", 0.7373, 0.4822, 0.1401], ["O", 0.9232, 0.2185, 0.2007], ["Ga", 0.4865, 0.1042, 0.449], ["Mg", 0.5574, 0.2939, 0.2499], ["Mg", 0.2027, 0.4463, 0.3257], ["O", 0.4605, 0.1705, 0.3108], ["Mg", 0.8026, 0.9688, 0.6624], ["Mg", 0.6744, 0.9142, 0.1588], ["O", 0.5766, 0.7711, 0.5842], ["Mg", 0.6506, 0.9013, 0.4805], ["Mg", 0.083, 0.1046, 0.7419], ["Mg", 0.4622, 0.9107, 0.6565], ["O", 0.5817, 0.8907, 0.3166], ["O", 0.331, 0.1845, 0.0813], ["Mg", 0.3025, 0.1593, 0.2585], ["O", 0.4796, 0.2226, 0.5618], ["Mg", 0.8879, 0.2113, 0.6637], ["O", 0.9633, 0.3561, 0.6189], ["Mg", 0.4454, 0.0642, 0.0652], ["O", 0.4226, 0.9601, 0.4926], ["Mg", 0.8289, 0.6125, 0.824], ["O", 0.0695, 0.4782, 0.223], ["O", 0.9797, 0.1805, 0.4515], ["Mg", 0.6925, 0.0913, 0.303], ["O", 0.5575, 0.5286, 0.5918], ["Mg", 0.6202, 0.1465, 0.6286], ["O", 0.7347, 0.2191, 0.7166], ["Ga", 0.1601, 0.9669, 0.2907], ["O", 0.3664, 0.0485, 0.7031], ["O", 0.7196, 0.2676, 0.2878], ["O", 0.5072, 0.3455, 0.0971], ["Mg", 0.7468, 0.3342, 0.8394], ["Ga", 0.9995, 0.7145, 0.0648], ["O", 0.9476, 0.0502, 0.6545], ["Mg", 0.2263, 0.2154, 0.9501], ["Ga", 0.3025, 0.4348, 0.8049], ["O", 0.3398, 0.2802, 0.8396], ["O", 0.6593, 0.7501, 0.1291], ["Mg", 0.3398, 0.3507, 0.1289], ["O", 0.8754, 0.4507, 0.3805], ["O", 0.945, 0.0357, 0.0005], ["O", 0.3347, 0.3949, 0.6426], ["O", 0.0146, 0.6524, 0.4366], ["O", 0.317, 0.8267, 0.7431], ["O", 0.3407, 0.9387, 0.0154], ["O", 0.1499, 0.8896, 0.5488], ["O", 0.2396, 0.0663, 0.3827], ["O", 0.5269, 0.8311, 0.8487], ["O", 0.63, 0.9808, 0.6854], ["Mg", 0.5928, 0.984, 0.8502], ["Mg", 0.1337, 0.7729, 0.4156], ["O", 0.6078, 0.0778, 0.1496], ["Mg", 0.6033, 0.7311, 0.9705], ["Mg", 0.3435, 0.2184, 0.6776], ["Mg", 0.3928, 0.7246, 0.8544], ["O", 0.7104, 0.9589, 0.9747], ["O", 0.594, 0.3951, 0.8757], ["O", 0.5504, 0.4387, 0.3444], ["Mg", 0.0043, 0.3986, 0.7807], ["Mg", 0.3092, 0.9724, 0.8452], ["O", 0.8076, 0.9646, 0.2533], ["O", 0.0265, 0.9049, 0.3517], ["O", 0.9849, 0.2279, 0.8107], ["O", 0.2649, 0.6621, 0.5613], ["O", 0.5441, 0.1232, 0.929], ["Mg", 0.5997, 0.4709, 0.0318], ["O", 0.2563, 0.8342, 0.2775], ["Mg", 0.8736, 0.8187, 0.3442], ["Mg", 0.6067, 0.7268, 0.2881], ["Ga", 0.9507, 0.1932, 0.9609], ["Mg", 0.7992, 0.3206, 0.1403], ["O", 0.8351, 0.8776, 0.5129], ["O", 0.076, 0.2817, 0.021], ["Mg", 0.9862, 0.0017, 0.4942], ["O", 0.4593, 0.6888, 0.3673], ["Mg", 0.7869, 0.6438, 0.1153], ["O", 0.1225, 0.4273, 0.4823], ["Mg", 0.2599, 0.8136, 0.0954], ["Ga", 0.0803, 0.2769, 0.5334], ["Mg", 0.4481, 0.6558, 0.543], ["Ga", 0.3487, 0.5696, 0.0391], ["O", 0.179, 0.177, 0.6143], ["O", 0.788, 0.2345, 0.9894], ["O", 0.8206, 0.8359, 0.763], ["O", 0.3294, 0.5222, 0.197], ["O", 0.3395, 0.4809, 0.4344], ["Ga", 0.6839, 0.1138, 0.0139], ["O", 0.1537, 0.4866, 0.7628], ["Mg", 0.9447, 0.509, 0.5358], ["O", 0.0511, 0.5884, 0.9887], ["Mg", 0.9371, 0.0446, 0.1828], ["Mg", 0.4717, 0.3948, 0.5216], ["Mg", 0.4832, 0.2808, 0.9345]]}, "structure_after_r2scan": {"lattice_angstrom": [[11.739, -0.097, -0.07], [-0.097, 11.374, 0.012], [-0.07, 0.012, 11.414]], "sites_fractional": [["Ga", 0.1902, 0.7761, 0.6571], ["Mg", 0.8809, 0.2789, 0.3575], ["O", 0.3988, 0.5635, 0.8073], ["O", 0.8345, 0.6148, 0.6315], ["Mg", 0.7158, 0.4812, 0.3177], ["Ga", 0.2396, 0.499, 0.5717], ["O", 0.6455, 0.0798, 0.4681], ["Mg", 0.5571, 0.5249, 0.7682], ["Mg", 0.2641, 0.0223, 0.5493], ["O", 0.6647, 0.6432, 0.8375], ["O", 0.4974, 0.6111, 0.0312], ["O", 0.0625, 0.728, 0.7337], ["Mg", 0.8503, 0.8915, 0.9241], ["O", 0.9247, 0.6866, 0.2113], ["Ga", 0.9731, 0.5627, 0.3078], ["O", 0.2704, 0.6903, 0.9741], ["Ga", 0.4339, 0.5389, 0.3144], ["O", 0.1087, 0.0662, 0.1756], ["Mg", 0.413, 0.8583, 0.3494], ["Mg", 0.1387, 0.6344, 0.8589], ["O", 0.8672, 0.4529, 0.8445], ["O", 0.7251, 0.6527, 0.3711], ["Mg", 0.6897, 0.6288, 0.5399], ["O", 0.0979, 0.8359, 0.0671], ["O", 0.8645, 0.7286, 0.9803], ["O", 0.2677, 0.4334, 0.9914], ["O", 0.2292, 0.3025, 0.2504], ["Mg", 0.109, 0.4494, 0.0617], ["Mg", 0.1004, 0.9947, 0.0173], ["Mg", 0.6565, 0.7851, 0.7369], ["Mg", 0.0841, 0.2414, 0.1981], ["Mg", 0.918, 0.7645, 0.6382], ["O", 0.1715, 0.0618, 0.8818], ["O", 0.7359, 0.4842, 0.1379], ["O", 0.9208, 0.2217, 0.1977], ["Ga", 0.4862, 0.1025, 0.4475], ["Mg", 0.5598, 0.2897, 0.2469], ["Mg", 0.2088, 0.4475, 0.3257], ["O", 0.4594, 0.1656, 0.3058], ["Mg", 0.8019, 0.9727, 0.6599], ["Mg", 0.6739, 0.9188, 0.1575], ["O", 0.5759, 0.7688, 0.5817], ["Mg", 0.6454, 0.902, 0.4807], ["Mg", 0.0832, 0.1025, 0.7435], ["Mg", 0.4595, 0.906, 0.6602], ["O", 0.579, 0.8947, 0.3125], ["O", 0.3306, 0.1789, 0.0827], ["Mg", 0.3014, 0.156, 0.2578], ["O", 0.4789, 0.2213, 0.5623], ["Mg", 0.8892, 0.2149, 0.6728], ["O", 0.9672, 0.3545, 0.6148], ["Mg", 0.4513, 0.0675, 0.0712], ["O", 0.4229, 0.9565, 0.4931], ["Mg", 0.8282, 0.6156, 0.8241], ["O", 0.0722, 0.4748, 0.2266], ["O", 0.9907, 0.1787, 0.437], ["Mg", 0.6961, 0.0932, 0.306], ["O", 0.5573, 0.5267, 0.592], ["Mg", 0.6194, 0.1479, 0.6298], ["O", 0.737, 0.2184, 0.7177], ["Ga", 0.1566, 0.9643, 0.2912], ["O", 0.3689, 0.0469, 0.7062], ["O", 0.7215, 0.2728, 0.2907], ["O", 0.5048, 0.3462, 0.0957], ["Mg", 0.745, 0.3391, 0.8383], ["Ga", 0.001, 0.7113, 0.0635], ["O", 0.9469, 0.0548, 0.6517], ["Mg", 0.225, 0.2144, 0.9539], ["Ga", 0.3027, 0.4341, 0.8059], ["O", 0.3385, 0.2774, 0.8416], ["O", 0.6629, 0.753, 0.1264], ["Mg", 0.3412, 0.3475, 0.1299], ["O", 0.8746, 0.452, 0.3796], ["O", 0.9381, 0.036, 0.0014], ["O", 0.3358, 0.3941, 0.6435], ["O", 0.0161, 0.6483, 0.4408], ["O", 0.3099, 0.8255, 0.7475], ["O", 0.3607, 0.9312, 0.0163], ["O", 0.1477, 0.8901, 0.5505], ["O", 0.2409, 0.0628, 0.3833], ["O", 0.524, 0.8289, 0.8396], ["O", 0.6308, 0.9795, 0.6848], ["Mg", 0.5865, 0.9851, 0.8491], ["Mg", 0.1332, 0.7703, 0.4177], ["O", 0.6153, 0.0873, 0.1499], ["Mg", 0.5993, 0.7333, 0.9693], ["Mg", 0.3431, 0.2172, 0.6785], ["Mg", 0.389, 0.7258, 0.857], ["O", 0.7058, 0.9598, 0.9726], ["O", 0.5953, 0.3961, 0.875], ["O", 0.5509, 0.4376, 0.3412], ["Mg", 0.0072, 0.4018, 0.7803], ["Mg", 0.3093, 0.9729, 0.8502], ["O", 0.8065, 0.9655, 0.2557], ["O", 0.0246, 0.9013, 0.3515], ["O", 0.9899, 0.2285, 0.8143], ["O", 0.2624, 0.6636, 0.5602], ["O", 0.5455, 0.1266, 0.9284], ["Mg", 0.5977, 0.4741, 0.0321], ["O", 0.2533, 0.833, 0.2774], ["Mg", 0.8703, 0.8162, 0.3459], ["Mg", 0.606, 0.7286, 0.2844], ["Ga", 0.9493, 0.1974, 0.9654], ["Mg", 0.7994, 0.3244, 0.1401], ["O", 0.8331, 0.8785, 0.512], ["O", 0.0779, 0.2791, 0.0262], ["Mg", 0.9879, 0.0029, 0.4925], ["O", 0.461, 0.6901, 0.362], ["Mg", 0.7878, 0.6478, 0.1154], ["O", 0.1311, 0.4218, 0.4794], ["Mg", 0.2618, 0.8153, 0.0938], ["Ga", 0.0832, 0.274, 0.5317], ["Mg", 0.4468, 0.6512, 0.5375], ["Ga", 0.3496, 0.5678, 0.0383], ["O", 0.1793, 0.1743, 0.6162], ["O", 0.7899, 0.2386, 0.987], ["O", 0.82, 0.8383, 0.7624], ["O", 0.3286, 0.5214, 0.1967], ["O", 0.3451, 0.4861, 0.4366], ["Ga", 0.685, 0.1177, 0.0098], ["O", 0.1576, 0.4878, 0.7603], ["Mg", 0.9378, 0.5118, 0.5382], ["O", 0.0499, 0.583, 0.9881], ["Mg", 0.9345, 0.046, 0.1868], ["Mg", 0.4696, 0.3935, 0.522], ["Mg", 0.4828, 0.2826, 0.9317]]}, "run_times": ["r²SCAN and HSE06 on the channel in our DFT code, 2 runs (3 to 12 atoms): 24 to 45 s each on 16 vCPUs (AMD EPYC, Intel Xeon).", "melt, quench and vibrations of the glass with PET-MAD, 6 runs (126 atoms): 2,726 to 3,379 s each on 4 vCPUs (AMD EPYC).", "r²SCAN relaxation of the glass in our DFT code, 6 runs (126 atoms): 96 to 227 s each on 16 vCPUs (AMD EPYC).", "levels of the glass in our DFT code, once with HSE06 and twice with dielectric-dependent PBE0, 6 runs (126 atoms): 321 to 551 s each on 16 vCPUs (AMD EPYC).", "melt and quench of the film with PET-MAD, 16 runs (159 atoms): 1,903 to 3,832 s each on 4 vCPUs (AMD EPYC).", "relaxation of the sheet on the film with PET-MAD and D3, 16 runs (195 atoms): 452 to 760 s each on 4 vCPUs (AMD EPYC).", "r²SCAN+rVV10 relaxation of the stack in our DFT code, 16 runs (195 atoms): 82 to 324 s each on 16 vCPUs (AMD EPYC, Intel Xeon)."]}